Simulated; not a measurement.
{"formula": "Ho3Cu4Sn4", "space_group": "C2/m", "property": "Bader charges", "method": {"name": "r²SCAN, with Bader's analysis of the density", "program": "our DFT code", "known_error": "In our tests on ten compounds of lanthanides with 4f in the core, our DFT code's charge on the lanthanide was 0.03 to 0.08 e higher than VASP's, and no other element's differed by more."}, "notes": ["Sites are numbered by element in the order of the structure's list, and are given only where an element's atoms differ by 0.05 e or more.", "A Bader charge is not an oxidation state: in a salt it's usually smaller, and in an alloy it also counts how the atoms share the space.", "Our own script averages the atoms' charges, and gives any maximum of the density on a bond between two like atoms of a non-metal or metalloid to those atoms.", "Electrons between the atoms, as in an electride, count as an atom's unless the density has a maximum there.", "The values leave out spin–orbit coupling.", "The remaining notes are on the crystal's structure and ground state.", "Ho is calculated as trivalent, with its 4f electrons held in the core, so their moment and levels are left out. Its PAW file is pslibrary's, regenerated with an added f projector that was set by agreement with VASP.", "r²SCAN puts grey tin, the reference for Sn, about 0.1 eV per atom too far below white tin, the metal (against the real difference in Mehl et al., arXiv:2010.07168). So a metal's formation energy can be about 0.1 eV too high for each Sn atom, as our fit to measured intermetallics also finds, with a wide scatter. That changes its energy above the hull only where elemental Sn is a competing phase.", "The ground state's values with spin–orbit coupling are our DFT code's without it, plus the changes that VASP finds in r²SCAN, since our DFT code can't add it with our PAW files that hold 4f electrons in the core."], "structure": {"cell": {"a": 16.072, "b": 4.417, "c": 6.916, "beta": 114.97}, "sites": [["Ho", "2a", 0, 0, 0], ["Ho", "4i", 0.131, 0, 0.644], ["Cu", "4i", 0.318, 0, 0.6246], ["Cu", "4i", 0.3399, 0, 0.0196], ["Sn", "4i", 0.217, 0, 0.2015], ["Sn", "4i", 0.4913, 0, 0.6942]], "relaxed_in": "r²SCAN", "starting_structure": "a calculated one from the Materials Project"}, "values": {"mean_charges_e": {"Ho": 1.53, "Cu": -0.37, "Sn": -0.78}, "charges_of_unlike_sites_e": {"Ho1": 1.5, "Ho2": 1.55, "Cu1": -0.33, "Cu2": -0.41, "Sn1": -0.53, "Sn2": -1.04}, "mean_basin_volumes_Å3": {"Ho": 17.3, "Cu": 16.1, "Sn": 26.6}}, "ground_state": {"method": "r²SCAN", "program": "our DFT code", "energy_above_hull_meV_per_atom": 9, "magnetic_order_without_4f_moments": "none"}, "run_times": {"this_property": ["Our DFT code, r²SCAN single point with Bader charges (11 atoms, 432 k-points): 26 s on 16 vCPUs (AMD EPYC)."]}}